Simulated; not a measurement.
{"series": "Pairs of Li on a site of Zn with a defect on a site of Zn in zinc-blende ZnSe, at the charge 0", "what_changes": "the partner", "about": "These values are gathered from the members' own records, and the series may have further members that aren't given here. A pair of members is compared in the methods that have both. The methods disagree on it if two put it in opposite orders, each by more than any stated margin, and it's otherwise too close to tell if one is within that margin. Signs are counted likewise. A percentage is null where the mean size is within the margin. Agreement between methods doesn't show that they're right.", "quantities": [{"quantity": "the relaxation volume, in Å³", "methods_and_checks": ["Plane-wave PAW DFT, from supercells' stresses, with each method on its own lattice. Against measurements, and as a share of their mean size, HSE06 missed the volumes of 12 dopants in Si, Ge, GaAs and diamond by 20% on average, the pressure shifts of 16 levels in Si, Ge, GaAs and InP by 19%, and the traceless dipoles of 6 defects in Si and diamond by 26%, with every clear sign right. Most of those levels' shifts are largely the band's own. No other host was checked, and so no oxide or nitride."], "members": [{"member": "Al on a site of Zn", "HSE06": 0.0, "DD-r²SCAN": 0.9, "r²SCAN": 1.3}, {"member": "In on a site of Zn", "HSE06": 11.0, "DD-r²SCAN": 11.5, "r²SCAN": 12.1}, {"member": "Li on a site of Zn", "HSE06": 15.7, "DD-r²SCAN": 14.8, "r²SCAN": 14.4}], "agreement": {"margin": 0.7, "all methods": {"on_each_member's_sign": {"agree": 2, "disagree": 0, "too_close_to_tell": 1}, "on_each_pair's_order": {"agree": 3, "disagree": 0}}, "DD-r²SCAN against HSE06": {"on_each_member's_sign": {"agree": 2, "disagree": 0, "too_close_to_tell": 1}, "on_each_pair's_order": {"agree": 3, "disagree": 0}, "mean_difference": 0.167, "mean_absolute_difference_as_percent_of_the_mean_size": 8.6, "mean_absolute_difference_in_changes_between_members_as_percent_of_their_mean_size": 11.5}, "r²SCAN against HSE06": {"on_each_member's_sign": {"agree": 2, "disagree": 0, "too_close_to_tell": 1}, "on_each_pair's_order": {"agree": 3, "disagree": 0}, "mean_difference": 0.367, "mean_absolute_difference_as_percent_of_the_mean_size": 13.9, "mean_absolute_difference_in_changes_between_members_as_percent_of_their_mean_size": 16.6}}}]}